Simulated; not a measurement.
{"formula": "WS2", "space_group": "P-6m2", "property": "point defect", "of": {"defect": "S on W's site", "site": ["W", "2h", "1/3", "2/3", 0.3233]}, "method": {"name": "r²SCAN+rVV10 supercell at one k-point, searched from several starting structures in PBEsol, corrected for its size, and set against HSE06's band edges", "program": "VASP 6.6.1, with our DFT code for the band edges and the permittivity, and pydefect 0.10.1 for the correction"}, "notes": ["Charges from +2 to −2 were calculated, in a supercell of 81 atoms whose images lie 9.5 Å apart. There, at one mean-value k-point, away from Γ, VASP relaxed 18 defect structures with PBEsol, and then, with r²SCAN+rVV10, the best at each charge that the defect held. A relaxation stops, often at its first step in the second functional, once it is predicted to gain under 4 meV more in the first or 8 meV in the second, and that gain is counted. One that runs out of steps may have up to 50 meV left. The size correction (after Kumagai and Oba) uses a static permittivity of 4.8 to 12.9 by axis. Of two sites it is on the one that is lowest at a charge of +2, by 0.19 eV in PBEsol. Its other charges were started only there, and on another site its levels may differ.", "Only the nearest neighbours are listed, so longer bonds may be left out.", "The remaining notes are on the crystal's structure and ground state.", "The gap in r²SCAN+rVV10 is typically 20 to 30% too narrow, by our tests."], "caution": "Some of these results are doubtful; see the notes after them.", "values": {"host_band_gap_eV": 1.68, "stable_charges": [0, -1, -2], "further_charges_may_be_stable": true, "transition_levels": [{"charges": "0/-1", "above_valence_band_eV": 0.92, "below_conduction_band_eV": 0.76}, {"charges": "-1/-2", "above_valence_band_eV": 1.31, "below_conduction_band_eV": 0.37}], "formation_energy_with_fermi_level_at_valence_band_top_eV": {"0": 3.48, "-1": 4.4, "-2": 5.71}, "formation_energy_with_fermi_level_in_mid_gap_eV": 3.48, "growth_for_these_energies": {"favours_the_defect": "most", "chemical_potentials_from_elements_at_0_K_eV": {"S": 0.0, "W": -2.73}, "in_equilibrium_with": ["elemental S"]}, "opposite_growth": {"chemical_potentials_from_elements_at_0_K_eV": {"S": -1.36, "W": 0.0}, "in_equilibrium_with": ["elemental W"], "adds_to_formation_energy_eV": 4.09}, "unpaired_electrons": {"0": 0, "-1": 1, "-2": 0}, "capture_of_a_carrier": {"charge_before": -1, "captures": "hole", "zero_phonon_line_eV": 0.92, "relaxation_energy_eV": 0.04, "mean_phonon_energy_meV": null, "huang_rhys_factor": null, "classical_barrier_to_nonradiative_capture_eV": null, "emission_peak_if_radiative_eV": 0.89, "emission_width_at_300_K_eV": 0.1}}, "structure": {"cell": {"a": 3.169, "c": 19.319}, "sites": [["W", "1a", 0, 0, 0], ["W", "2h", "1/3", "2/3", 0.3233], ["S", "2g", 0, 0, 0.2424], ["S", "2g", 0, 0, 0.4042], ["S", "2h", "1/3", "2/3", 0.0809]], "relaxed_in": "r²SCAN+rVV10", "starting_structure": "a calculated one from the Alexandria database"}, "ground_state": {"method": "r²SCAN+rVV10", "program": "our DFT code", "energy_above_hull_meV_per_atom": 8, "magnetic_order": "none"}, "notes_on_the_results": {"notes": ["Aligned by the mean electrostatic potential, HSE06's valence-band top lies 0.23 eV below r²SCAN+rVV10's, and its conduction-band bottom 0.21 eV above r²SCAN+rVV10's, whose gap is 1.24 eV with the supercell's settings. These values leave out spin–orbit coupling, which narrows the ground state's gap by 0.07 eV. Unless it is said below, a deep level stays put while those edges move, so its depth changes by that edge's shift.", "At a charge of 0, it has 4 S at 2.29 Å and 2 W at 2.60 Å, where W had 6 S at 2.41 Å (of which 2 S are now 3.00 to 3.08 Å away), and lies 0.7 Å off the site. At a charge of −1, with one unpaired electron and 66% of the atoms' spin on two W, it has 4 S at 2.30 Å and 2 W at 2.60 Å, where W had 6 S at 2.41 Å (of which 2 S are now 3.03 to 3.07 Å away), and lies 0.7 Å off the site. At a charge of −2, it has 4 S at 2.30 Å and 2 W at 2.60 Å, where W had 6 S at 2.41 Å (of which 2 S are now 3.04 to 3.08 Å away), and lies 0.7 Å off the site.", "At a charge of −1 the defect can capture a hole from the valence-band top, which frees 0.92 eV. The atoms then move, by 0.6 amu^½ Å in mass-weighted distance, and give 0.04 eV to phonons, so the emission peaks at 0.89 eV. They relax too little within the cell for the phonons' energy to be told from noise, but by a classical estimate the band is 0.10 eV wide at half its height at 300 K. As it came, that energy is 40 meV, for a Huang–Rhys factor of 0.9, which is only for information. The two states' parabolas cross 5.5 eV up, which is the classical barrier to capture without light. Any error in HSE06's gap passes into these energies. With so little relaxation the barrier can't be told from noise either. In our tests in GaN, this method's emission peaks were 0.15 to 0.9 eV too low.", "By a count of its electrons it could be a donor, but no run at a positive charge gave a state that is counted. r²SCAN's valence band lies above HSE06's, and may cover a donor level. So any level near that band may be wrong, and a positive charge may be stable.", "The remaining notes are on the crystal's structure and ground state.", "The crystal lies 8 meV per atom above another structure of this formula, a measured one (COD 9012191) in space group P6_3/mmc."], "on_the_method": {"known_error": "This sort of defect wasn't checked systematically, but donors' levels deeper than 0.1 eV were 0.4 eV from measured ones on average, and anion vacancies' 0.6 eV; formation energies were 0.5 eV off for Schottky and Frenkel pairs, nearly all in halides, and a like calculation of neutral oxygen vacancies was 0.8 eV off."}}, "run_times": {"this_property": ["Our DFT code, r²SCAN single point, 2 runs (9 atoms): 6 s (98 k-points) and 12 s (288 k-points) on 4 vCPUs (AMD EPYC).", "Our DFT code, r²SCAN single point with band energies, 3 runs (9 atoms, 98 k-points): from 6 s (bands at 8 k-points) to 14 s (bands at 67 k-points) on 4 vCPUs (AMD EPYC), summing to 29 s.", "Our DFT code, HSE06 single point with band energies (9 atoms, 162 k-points, bands at 2 k-points): 59 s on 16 vCPUs (Intel Xeon).", "Our DFT code, r²SCAN single point with band energies (9 atoms, 162 k-points, bands at 4 k-points): 9 s on 4 vCPUs (Intel Xeon).", "Our DFT code, r²SCAN DFPT Γ-point phonons, permittivity and Born charges with their ground state (9 atoms, 162 k-points, further k-points of its own for the field's response): 32 s on 16 vCPUs (Intel Xeon).", "pydefect, finite-size charge corrections, 16 runs: 2 to 3 s each on 4 vCPUs (Intel Xeon), summing to 37 s.", "Its runs, timed or not, include those on the perfect crystal, and any on an element, but not those behind its hull of competing phases."]}}